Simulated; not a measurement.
{"formula": "Ga2SbAs", "space_group": "I-42d", "property": "point defect", "of": {"defect": "As on Sb's site"}, "method": {"name": "HSE06 supercell at one k-point, with the atoms held where r²SCAN+rVV10 left them after a search in PBEsol, and corrected for its size", "program": "VASP 6.6.1, with our DFT code for the band gap and the permittivities, and pydefect 0.10.1 for the correction", "known_error": "This sort of defect wasn't checked systematically, but donors' levels deeper than 0.1 eV were 0.3 eV from measured ones on average, and anion vacancies' 0.5 eV."}, "notes": ["Charges from +2 to −2 were calculated, in a supercell of 48 atoms whose images lie 11.0 Å apart. There, at one mean-value k-point, away from Γ, VASP relaxed 15 defect structures with PBEsol, and then, with r²SCAN+rVV10, the best at each charge that the defect held. A relaxation stops, often at its first step in the second functional, once it is predicted to gain under 4 meV more in the first or 8 meV in the second, and that gain is counted. One that runs out of steps may have up to 50 meV left. The size correction (after Kumagai and Oba) uses a static permittivity of 15.0 to 15.2 by axis.", "An electron that might trap itself beside it wasn't sought. Only the nearest neighbours are listed, so longer bonds may be left out.", "The remaining notes are on the crystal's structure and ground state.", "Without spin–orbit coupling, a narrow gap in r²SCAN+rVV10 of a compound of Sb, Te, Hg or Tl can be too wide as well as too narrow.", "With spin–orbit coupling a gap in r²SCAN+rVV10 is usually too narrow, so it needn't be nearer the real one than the gap without."], "values": {"host_band_gap_eV": 1.07, "stable_charges": [0], "transition_levels": []}, "structure": {"cell": {"a": 5.88, "c": 11.717}, "sites": [["Ga", "8d", 0.2749, 0.25, 0.125], ["Sb", "4a", 0, 0, 0], ["As", "4b", 0, 0, 0.5]], "relaxed_in": "r²SCAN+rVV10", "starting_structure": "a calculated one from the Alexandria database"}, "ground_state": {"method": "r²SCAN+rVV10", "program": "our DFT code", "energy_above_hull_meV_per_atom": 17, "magnetic_order": "none"}, "notes_on_the_results": {"notes": ["VASP then ran HSE06 on one of the defect's structures and on the perfect cell, with the atoms held. Those are the states that were stable in r²SCAN or might become so, and the hybrid hasn't tested any other charge. The valence-band top is the perfect cell's highest level, moved by r²SCAN's step from its k-point to the true top, and the gap of 1.1 eV is HSE06's by our DFT code. These values leave out spin–orbit coupling, which narrows the ground state's gap by 0.15 eV.", "The defect is neutral at every Fermi level, with no level found in the gap. No positive state was found to be stable in the gap. No negative state was found to be stable in the gap.", "Counting from the valence-band top, the study from r²SCAN+rVV10's energies, in the same gap, has no level in the gap.", "At a charge of 0, it has 4 Ga at 2.49 Å, where Sb had 4 Ga at 2.63 Å."]}, "run_times": {"this_property": ["Our DFT code, r²SCAN single point, 2 runs (8 atoms): 12 s (200 k-points) and 13 s (75 k-points) on 4 vCPUs.", "Our DFT code, r²SCAN single point with band energies, 3 runs (8 atoms): from 8 s (5×5×5 k-mesh, bands at 4 k-points) to 15 s (147 k-points, bands at 3 k-points) on 4 vCPUs (Intel Xeon), summing to 37 s.", "Our DFT code, HSE06 single point with band energies (8 atoms, 75 k-points, bands at 2 k-points): 61 s on 16 vCPUs (AMD EPYC).", "Our DFT code, r²SCAN DFPT Γ-point phonons, permittivity and Born charges with their ground state (8 atoms, 200 k-points, further k-points of its own for the field's response): 78 s on 16 vCPUs (AMD EPYC).", "pydefect, finite-size charge corrections, 14 runs: 2 to 3 s each on 4 vCPUs, summing to 36 s.", "Its runs, timed or not, include those on the perfect crystal, and the semilocal search for the defect's structures."]}}